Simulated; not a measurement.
{"formula": "Sn4GeS5", "space_group": "I4", "property": "band gap under pressure", "method": {"name": "r²SCAN, from cells of slightly less and more volume with the shape and atoms relaxed, at 0 K", "program": "dft", "known_error": "In our tests of r²SCAN on nine mostly stiff crystals without moments, the gap's dE/d ln V was on average 1.0 eV from the measured one and its dE/dP 7 meV per GPa, though a soft crystal's error per GPa can be many times that."}, "notes": ["The slopes leave out spin–orbit coupling, which can change them."], "caution": "Some of these results are doubtful; see the notes after them.", "structure": {"cell": {"a": 9.12, "c": 5.817}, "sites": [["Sn", "8c", 0.1066, 0.2988, 0], ["Ge", "2a", 0, 0, 0.4872], ["S", "2a", 0, 0, 0.0646], ["S", "8c", 0.104, 0.2838, 0.5368]], "relaxed_in": "r²SCAN", "starting_structure": "a calculated one from the Alexandria database"}, "values": {"gap_slope_with_pressure_meV_per_GPa": null, "gap_slope_with_log_volume_eV": null, "least_direct_gap_slope_with_log_volume_eV": null, "hydrostatic_bulk_modulus_GPa": 35.0}, "ground_state": {"method": "r²SCAN", "program": "dft", "energy_above_hull_meV_per_atom": 113, "band_gap_eV": 0.59, "band_gap_with_spin_orbit_eV": 0.5, "magnetic_order": "none"}, "notes_on_the_results": {"notes": ["With 2% less and more volume (steps of 0.02 in ln V), and the shape and atoms relaxed, the pressure changes by +0.81 and −0.59 GPa, which is a bulk modulus of 35.0 GPa. Each 1% of volume changes a by 0.34% and c by 0.32%.", "The r²SCAN gap changes by −86 meV when squeezed and by +105 meV when stretched. Those make no single slope. The squeezed side alone gives a dE/d ln V of 4.28 eV and the stretched side 5.26, and neither counts as a result.", "The least direct gap changes by −79 meV when squeezed and by +102 meV when stretched. Those make no single slope. The squeezed side alone gives a dE/d ln V of 3.93 eV and the stretched side 5.09, and neither counts as a result.", "A small strain leads to a lower energy, so the structure may be unstable, and these results are for it with its symmetry kept.", "The remaining notes are on the crystal's structure and ground state.", "At its size, the gap in r²SCAN is typically 20 to 40% too narrow, by our tests, and can be under half the real one."]}, "run_times": {"this_property": ["r²SCAN relaxation in a fixed cell, 7 runs (10 atoms, 160 k-points): from 7 s (1 step) to 20 s (6 steps) on 16 vCPUs (AMD EPYC), summing to 1.7 min.", "r²SCAN single point with band energies, 3 runs (10 atoms, 96 k-points, bands at 29 k-points): 15 to 17 s each on 4 vCPUs (AMD EPYC), summing to 47 s.", "Together these used 30 vCPU-minutes."]}}